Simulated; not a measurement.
{"formula": "Hf3V2Ge3", "space_group": "P6_3/mcm", "property": "magnetocrystalline anisotropy and orbital moments", "method": {"name": "r²SCAN with spin–orbit coupling, in the projected form, by second variation, summed by tetrahedra, without the spins' canting", "program": "dft", "known_error": "On 20 ferromagnetic metals in our tests, given their measured structures and orders, it had the measured easy direction for 16 and the anisotropy constant within a factor of two for 10, but another order can reverse its sign. r²SCAN has no unique form for spins that can tilt. On 60 random magnets with small cells, in the DFT code but with smearing, older PAW data and coarser k-meshes, the spin–orbit part in its multicollinear form, which we trust less, differed from the projected form's by a median of 21%, and had the other sign for 6."}, "notes": ["With so heavy an element, second variation can be a third off a self-consistent result.", "The anisotropy is for 0 K, and includes the dipolar energy. We haven't tested the orbital moments against measurements."], "caution": "The crystal's structure or ground state is in some doubt; see the notes after the results.", "structure": {"cell": {"a": 7.718, "c": 5.236}, "sites": [["Hf", "6g", 0.2504, 0, 0.25], ["V", "4d", "1/3", "2/3", 0], ["Ge", "6g", 0.6034, 0, 0.25]], "relaxed_in": "r²SCAN", "starting_structure": "a calculated one from the Alexandria database"}, "values": {"anisotropy_constant_MJ_per_m3": -4.15, "anisotropy_energy_meV_per_magnetic_atom": -1.8, "easy_plane_at_right_angles_to": "c", "direction_is_clear_of_the_k_point_error": true, "orbital_moments_μB": {"spins along c": {"V": -0.031}, "spins along a": {"V": -0.041}}}, "ground_state": {"method": "r²SCAN", "program": "dft", "energy_above_hull_meV_per_atom": 6, "magnetic_order": "antiferromagnetic"}, "notes_on_the_results": {"notes": ["In the calculated order, spins are opposed in all of the V–V pairs at 2.62 Å. The real crystal's pattern can be another.", "Spin–orbit coupling is added to the collinear state by second variation. In r²SCAN the spin moments within atomic spheres are V ±1.37 μB.", "The spins lie in the plane at right angles to c. Along c they cost 1.75 meV per magnetic atom more, so K = −4.15 MJ/m³, to within about 0.12 from the k-points and how they are summed.", "In meV per magnetic atom, the energy along a less that along c is made of −1.63 from spin–orbit coupling in second variation with smearing, −0.10 from removing the smearing and −0.02 from the dipolar fields between the atoms (without a sample's shape). Half the change in each element's spin–orbit energy is Hf −1.26, V −0.28, Ge −0.06. That splits what two elements cause together equally between them, and would add up to the first part if second order were exact.", "Orbital moments are means over a site's atoms, projected on orthogonalised (Löwdin) atomic orbitals, in second variation, and positive where parallel to the atom's spin.", "The dipolar part is summed over the spin density of the run without spin–orbit coupling. It leaves out each atom's field on itself, taking an atom to be all the points that lie nearest to it.", "In its projected form, r²SCAN sees the spin density only along the direction that is being tested, so a tilt of the spins away from that direction has no exchange field. Symmetry lets the spins cant when they lie along some of these directions. The projected form leaves out the energy of that canting, which can exceed the whole anisotropy, and reverse its sign.", "The finest k-mesh has 1,400 points. The directions' energies are summed on it by tetrahedra, which have no smearing but converge more slowly with the k-mesh. The density, the spin and orbital moments and the elements' shares have a Gaussian smearing of 0.1 eV. The PAW data and the cutoff, of 429 eV, are the defaults of the DFT code.", "The remaining notes are on the crystal's structure and ground state.", "Only some starts reach its moments, and DFT often gives such a metal moments that the real one lacks, so this one's may not be real."]}, "run_times": {"this_property": ["r²SCAN single point (16 atoms, 175 k-points, spin-polarised): 20 s on 8 vCPUs (Intel Xeon).", "NumPy and SciPy, dipolar sum over the spin density: 5 s on 8 vCPUs (Intel Xeon).", "r²SCAN single point with force-theorem magnetic anisotropy, continued from the converged state (16 atoms, 175 k-points, 1,400-point k-mesh for the non-self-consistent bands, spin-polarised): 4.4 min on 8 vCPUs (Intel Xeon).", "Together these used 39 vCPU-minutes."]}}